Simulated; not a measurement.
{"formula": "Ti4BBi", "space_group": "P2_1/m", "property": "altermagnetism and spin splitting", "method": {"name": "r²SCAN", "program": "dft", "known_error": "Its classing of a given order agreed with a second analysis for all 137 antiferromagnets in our tests, so it is as sure as the calculated order and structure."}, "notes": ["The values leave out spin–orbit coupling.", "The remaining notes are on the crystal's structure and ground state.", "r²SCAN can give a metal moments that are too large, or that the real one lacks, and can choose the wrong order."], "values": {"is_altermagnet": false, "largest_spin_moment_within_a_sphere_μB": 0.58}, "structure": {"cell": {"a": 4.807, "b": 5.613, "c": 7.436, "beta": 100.72}, "sites": [["Ti", "2e", 0.1279, 0.25, 0.0417], ["Ti", "2e", 0.8137, 0.25, 0.6958], ["Ti", "4f", 0.3303, 0.5039, 0.7802], ["B", "2e", 0.6327, 0.25, 0.9673], ["Bi", "2e", 0.2321, 0.25, 0.4253]], "relaxed_in": "r²SCAN", "starting_structure": "a calculated one from the Alexandria database"}, "ground_state": {"method": "r²SCAN", "program": "dft", "energy_above_hull_meV_per_atom": 104, "magnetic_order": "antiferromagnetic"}, "notes_on_the_results": {"notes": ["In the calculated order, spins are opposed in all of the Ti2–Ti2 pairs at 4.64 Å and in all at 4.71 Å. An element's sites are numbered as they come in the structure. The real crystal's pattern can be another.", "It isn't an altermagnet, since a translation takes one spin's atoms to the other's, which makes the two spins' bands the same at every k-point. None of the orders that were searched is one."]}}